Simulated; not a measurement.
{"formula": "TlInSe2", "space_group": "I4/mcm", "property": "the elastic constants, and the bulk, shear and Young's moduli, in a hybrid", "method": {"name": "small strains in a hybrid, starting from the crystal as relaxed in B3LYP", "program": "dft", "run_in": "B3LYP", "in_general": "The crystal is strained slightly along each independent direction, in the hybrid that relaxed it and its own magnetic order. Each cell's atoms are relaxed on a coarse k-mesh, and r²SCAN's change of stress on a fine one corrects for that, except in a magnetic or correlated insulator, or where a strain nearly closes r²SCAN's gap. The moduli are Hill's means at 0 K. The DFT code relaxes the crystal and each strained cell's atoms, and gives the stresses. Our own scripts combine them and fit the constants."}, "values": {"bulk_modulus_in_GPa": null, "shear_modulus_in_GPa": null, "Young's_modulus_in_GPa": null}, "structure": {"cell": {"a": 8.506, "c": 7.063}, "sites": [["Tl", "4a", 0, 0, 0.25], ["In", "4b", 0, 0.5, 0.25], ["Se", "8h", 0.164, 0.664, 0]], "relaxed_in": "B3LYP", "starting_structure": "a measured one from the Crystallography Open Database"}, "notes_on_the_results": {"notes": ["There are no elastic constants in B3LYP. The strained cells are first relaxed in r²SCAN, from the hybrid's structure. There a strain of about 1% moves atoms by up to 0.44 Å, too far for the stresses to be taken as linear in it, and one cell gains 5 meV per atom by that. So in that functional, and at that lattice, the crystal is very soft along that motion, or unstable."]}, "run_times": {"this_calculation": ["r²SCAN relaxation in a fixed cell for the elastic constants, 3 runs (8 atoms, 72 k-points): from 17 s (3 steps) to 28 s (4 steps) on 4 vCPUs (AMD EPYC), summing to 69 s.", "r²SCAN relaxation in a fixed cell for the elastic constants, 2 runs (8 atoms, 72 k-points): 31 s (15 steps) and 42 s (13 steps) on 16 vCPUs (AMD EPYC).", "Together these used 24 vCPU-minutes."]}}